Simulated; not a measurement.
{"formula": "Na3AsS3", "space_group": "P2_13", "property": "effective masses", "method": {"name": "r²SCAN without spin–orbit coupling or phonons, as the bare bands' conductivity masses, averaged over each edge's carriers at 300 K", "program": "The DFT code and BoltzTraP2 26.3.1"}, "notes": ["The distance to the next band is the least at one k-point, among the states within 0.1 eV of the edge.", "Coordinates of k are in the reciprocal axes of the conventional cell.", "The remaining notes are on the crystal's structure and ground state.", "The gap in r²SCAN is typically 20 to 30% too narrow, by our tests."], "caution": "Some of these results are doubtful; see the notes after them.", "values": {"electron_mass_mₑ": 4.2, "electron_density_of_states_mass_mₑ": 8.9, "effective_density_of_conduction_states_at_300_K_per_cm3": 6.7e+20, "conduction_bottom_at": "near k = (0.47, 0.4, 0.4)", "distance_to_the_next_conduction_band_eV": 0.0, "hole_mass_mₑ": 9.9, "hole_density_of_states_mass_mₑ": 19, "effective_density_of_valence_states_at_300_K_per_cm3": 2.1e+21, "valence_top_at": "near k = (0.33, 0, 0)", "distance_to_the_next_valence_band_eV": 0.0}, "structure": {"cell": {"a": 8.533}, "sites": [["Na", "4a", 0.0814, 0.0814, 0.0814], ["Na", "4a", 0.3115, 0.3115, 0.3115], ["Na", "4a", 0.8183, 0.8183, 0.8183], ["As", "4a", 0.5278, 0.5278, 0.5278], ["S", "12b", 0.0016, 0.2245, 0.3948]], "relaxed_in": "r²SCAN", "starting_structure": "a measured one from the Crystallography Open Database"}, "ground_state": {"method": "r²SCAN", "program": "dft", "energy_above_hull_meV_per_atom": 0, "magnetic_order": "none"}, "notes_on_the_results": {"notes": ["The remaining notes are on the crystal's structure and ground state.", "Learned potentials relaxed some other structures of this formula and put them higher, and DFT didn't calculate them, so one may still be lower."], "on_the_method": {"known_error": "We have no test on bands as narrow as its electrons' and holes', whose masses depend strongly on the functional, and whose real carriers often hop as small polarons."}}, "run_times": {"this_property": ["r²SCAN single point with band energies, 6 runs (28 atoms, 3×3×3 k-mesh): from 11 s (bands at 11 k-points) to 2.0 min (bands at 320 k-points) on 16 vCPUs (AMD EPYC), summing to 6.8 min.", "r²SCAN single point with band energies (28 atoms, 3×3×3 k-mesh, bands at 2 k-points): 17 s on 4 vCPUs (AMD EPYC).", "BoltzTraP2, band interpolation and Boltzmann transport (28 atoms, 10 bands, 409 irreducible k-points): 10 s on 4 vCPUs (Intel Xeon).", "Together these used 1.9 vCPU-hours."]}}